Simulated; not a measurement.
{"formula": "Ba4YCu3O9", "space_group": "Pm-3n", "property": "electric field gradients and quadrupole couplings", "method": {"name": "r²SCAN", "program": "dft", "known_error": "In our tests on 74 crystals, 83 quadrupole couplings of various elements lay typically 10% from the measured ones, and within 25% four times in five, though small ones can be far off."}, "notes": ["The gradients are for atoms at rest. Vzz is the tensor's principal value of largest size. A coupling is the size of eQVzz/h, for the isotope's tabulated quadrupole moment Q (Stone, IAEA, INDC(NDS)-0833, 2021). A site's number counts its element's sites in the structure's order."], "caution": "Some of these results are doubtful; see the notes after them.", "structure": {"cell": {"a": 8.067}, "sites": [["Ba", "8e", 0.25, 0.25, 0.25], ["Y", "2a", 0, 0, 0], ["Cu", "6b", 0, 0.5, 0.5], ["O", "6c", 0.25, 0, 0.5], ["O", "12f", 0.2739, 0, 0]], "relaxed_in": "r²SCAN", "starting_structure": "a calculated one from the Materials Project"}, "values": {"sites": {"Ba": {"Vzz_1e21_V_per_m2": -6.89, "asymmetry": 0.0, "isotope": "137Ba", "quadrupole_coupling_size_MHz": 39.3, "highest_NQR_line_MHz": 19.6}, "Y": {"Vzz_1e21_V_per_m2": 0.0}, "Cu": {"Vzz_1e21_V_per_m2": 5.98, "asymmetry": 0.07, "Vzz_axis": "along ⟨100⟩ (towards a neighbouring O)", "isotope": "63Cu", "quadrupole_coupling_size_MHz": 31.8, "highest_NQR_line_MHz": 15.9}, "O1": {"Vzz_1e21_V_per_m2": 17.0, "asymmetry": 0.0, "isotope": "17O", "quadrupole_coupling_size_MHz": 10.5, "highest_NQR_line_MHz": 3.16}, "O2": {"Vzz_1e21_V_per_m2": 7.38, "asymmetry": 0.44, "isotope": "17O", "quadrupole_coupling_size_MHz": 4.57, "highest_NQR_line_MHz": 1.32}}}, "ground_state": {"method": "r²SCAN", "program": "dft", "energy_above_hull_meV_per_atom": 0, "magnetic_order": "none"}, "notes_on_the_results": {"notes": ["Among the atoms of Cu, Vzz lies along 3 different directions.", "By Löwdin's projections, Cu's d orbitals hold 9.30 electrons, and dxy + dx²−y² − (dxz + dyz)/2 − dz² is +0.16, with z along the axis of Vzz. These counts move charge from anions to cations, so they compare only between sites with like neighbours, and to about 0.03 electron. A positive imbalance makes Vzz more positive, but uneven p orbitals, which aren't counted, often outweigh it.", "At Ba, O1 and O2, a coarser mesh of k-points may change the gradient by up to a quarter, or by 0.04 × 10²¹ V/m² where it is small.", "The remaining notes are on the crystal's structure and ground state.", "By the formula's charges, there are holes on its Cu or its anions, which r²SCAN may spread too far. So the real crystal may have moments or a gap, as most other salts with such holes do in our calculations."]}, "run_times": {"this_property": ["r²SCAN single point with electric field gradients, 2 runs (34 atoms): 10 s (5×5×5 k-mesh) and 17 s (256 k-points) on 16 vCPUs (Intel Xeon).", "r²SCAN single point (34 atoms, 256 k-points): 27 s on 16 vCPUs (Intel Xeon).", "Together these used 14 vCPU-minutes."]}}